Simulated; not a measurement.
{"formula": "CaPdAu2", "space_group": "R-3m", "property": "optical response and colour of a metal", "method": {"name": "r²SCAN", "program": "dft", "known_error": "In our tests on 21 metals, its reflectance near 633 nm missed the measured one by 4 percentage points in the median, but by 19 to 28 in copper, TiN and AuAl₂, and in an earlier test by 38 in VN."}, "notes": ["The spectrum is that of independent particles, without local fields or spin–orbit coupling. The free electrons' damping isn't calculated, but taken as 0.1 eV. The transitions between bands are smeared by 0.1 eV, and their lifetimes, which would smooth peaks and dips, are left out.", "A reflectance is a flat surface's at normal incidence, and the colour is that of its mirror reflection in daylight. They and ε are means over polarisations. The film is free-standing and has that mean ε, and the sunlight is AM1.5G. The sphere is far smaller than the wavelength, and a value for a range is a mean over photon energy.", "r²SCAN puts the filled d bands of Au too high, so any transitions from them begin too low, in a true metal by some tenths of an eV.", "The lowest plasmon is taken as the first energy at which ε₁ rises through zero with an ε₂ under 2, or under 5 if that zero is sharp. The strongest peak of energy loss can lie far higher. Over 8 eV ε₁ often grazes zero, so the plasmon can be many eV wide, and another zero could have counted. Its energy hasn't been tested against measurement."], "structure": {"cell": {"a": 5.529, "c": 27.11}, "sites": [["Ca", "3a", 0, 0, 0], ["Ca", "6c", 0, 0, 0.1414], ["Pd", "3b", 0, 0, 0.5], ["Pd", "6c", 0, 0, 0.3331], ["Au", "18h", 0.1652, 0.8348, 0.2491]], "relaxed_in": "r²SCAN", "starting_structure": "a calculated one from the Alexandria database"}, "values": {"unscreened_plasma_energy_of_free_electrons_eV": 4.51, "least_unscreened_plasma_energy_over_polarisations_eV": 3.94, "polarisation_of_plasmon_and_onset": "across c", "lowest_plasmon_eV": 8.96, "interband_onset_eV": null, "reflectance_percent": {"450 nm": 54, "550 nm": 56, "633 nm": 59, "650 nm": 60}, "permittivity_at_633_nm": {"ε1": -6.7, "ε2": 15}, "interband_ε2": {"0.5 eV": 75, "0.75 eV": 57, "1 eV": 34, "1.25 eV": 23, "1.5 eV": 19, "2 eV": 14, "3 eV": 8.6, "5 eV": 4.6}, "plasmonic_quality_−ε1/ε2_at_633_nm": 0.45, "colour_CIELAB": {"L*": 80, "a*": 1, "b*": 2, "C*": 3}, "sunlight_absorbed_by_an_opaque_piece_percent": 36, "daylight_through_a_10_nm_film_percent": 31, "width_of_hyperbolic_range_eV": 0.0, "absorption_of_a_small_sphere_in_water_um2_per_um3": {"400 to 700 nm": 23, "700 to 1350 nm": 5.6}, "mean_interband_ε2_from_800_to_2500_nm": 38}, "ground_state": {"method": "r²SCAN", "program": "dft", "energy_above_hull_meV_per_atom": 27, "magnetic_order": "none"}, "notes_on_the_results": {"notes": ["The free electrons' plasma energy is 4.51 eV (4.8 across c and 3.9 along c). The plasmon is given for light polarised across c, where the crystal conducts best. That polarisation's ε₁ first rises through zero at 6.45 eV, but with an ε₂ of 3.1 that is too damped to count as a plasmon. With such a loss a zero counts only if its width is under a fifth of its energy, and this one's width is 2.95 eV. The lowest zero that is sharp, or has little loss, is the plasmon at 8.96 eV.", "For light polarised across c, the ε₂ of the transitions between bands is already over 1 at 0.3 eV, the lowest energy that is looked at, so no onset is given. A clear window, in which it stays under 1 just above the plasmon, is looked for only where the plasmon lies under 5 eV.", "At 633 nm, depending on the polarisation, it reflects 57% across c and 64% along c, a contrast of 7 points.", "The absorption of a small sphere of it in water has no strong, clear peak between 0.5 and 5 eV, but rises to 80 μm² per μm³ by 5 eV. The sphere's plasmon needs ε₁ near −3.5 and a small ε₂.", "From 5.17 eV to 6.44 eV, ε₁ is negative for one polarisation and positive for another, and that is the widest of several such stretches. But to count as hyperbolic it has to be larger in size than ε₂ in both, and no such range is 0.05 eV wide. Within that stretch it comes nearest at 6.04 eV, where ε is −0.77 + 3.8i across c and 0.91 + 3.0i along c."]}, "run_times": {"this_property": ["r²SCAN single point with independent-particle optics (12 atoms, 256 k-points, 199 bands, k·p interpolation between the k-points): 2.1 min on 4 vCPUs (AMD EPYC)."]}}